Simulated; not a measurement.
{"formula": "Ge", "crystal": "Ge", "space_group": "Fd-3m", "property": "how much a point defect lowers the lattice thermal conductivity", "of": {"defect": "Co between the atoms", "charge": 1, "unpaired_electrons": 2, "masses_amu": {"Co": 58.9}, "1e20_per_cm3_as_percent_of_the_atoms": 0.23}, "series": ["Defects between the atoms in Ge, at a charge of +1, as scatterers of heat", "Co between the atoms in Ge, at each charge, as a scatterer of heat", "Co between the atoms in different crystals, at a charge of +1, as a scatterer of heat"], "method": {"programs": "VASP 6.6.1 for the forces, phono3py 4.13 for three-phonon scattering and the Boltzmann equation, FourPhonon 1.3 for four-phonon scattering, and our own scripts for the sum over the three lowest branches, isotope scattering (by Tamura's formula), relaxations, force constants and T-matrix", "steps": ["The defect's spin and starting structure were taken from a separate search of ours in VASP, among several structures. By that search's energies in r²SCAN, set against HSE06's band edges, this is its stable charge for Fermi levels from 0 to 0.53 eV above the valence-band top, in a gap of 0.76 eV.", "It was relaxed in r²SCAN in supercells of 64 and 216 sites, and from r²SCAN's structure in HSE06 and in PBEsol in 64, each at that method's own lattice constants, in a uniform background charge, with its spin held. Since one k-point can distort a defect in the small supercell, r²SCAN relaxed it there with 4 symmetric ones, and the force that one alone then leaves was taken out of the other two methods' relaxations. Its distances and stretching constants are given for the large supercell in r²SCAN, and for the small one in the other two. ", "In each of those, force constants were calculated for the guest and its first neighbours, and for any far-moved or spin-bearing atoms and their neighbours, by moves of ±0.02 Å, with symmetry used for equivalent atoms. HSE06 and PBEsol take the change from the small supercell to the large one from r²SCAN. Further out, to about 11 Å, the change in the force constants comes from the defect's strain and the pure crystal's third-order constants.", "Each phonon's rate of scattering is the T-matrix's, which holds to all orders for one defect in an endless crystal (after Mingo and others, 2010). It's averaged over the defect's orientations, multiplied by the concentration, and added to the phonon's other rates. A rate that is given for a frequency is a weighted mean over the phonons within about 12% of it, each scaled to it as the fourth power (or within about 20% and as the square, for the pure crystal's). So near a sharp resonance it can be far from the rate at that very frequency. Mass and bonds interfere, so their separate parts don't add up to the whole. A resonance here is a frequency at which one scattering channel's phase shift rises through an odd multiple of π/2, where that channel scatters as strongly as it can. It may be sharp or very broad, and is counted only if the shift goes on by at least 0.1π before it falls back. The shifts are found with the crystal's spectrum smoothed over about 0.2% of its highest frequency, so a resonance that needs a sharper feature of that spectrum, such as a flat band's edge, isn't counted. In 200 tests on coarser grids of frequencies and wavevectors, 96% gave the same result within 3%. In the others the lowest resonance moved by up to 60%, or was found on only one grid.", "The pure crystal was relaxed in each method, at 0 K and with no thermal expansion. HSE06's was relaxed in r²SCAN with the hybrid's change in the forces and stress added, as found in a supercell of 64 atoms.", "Its harmonic force constants come from moving each atom by ±0.02 Å, in r²SCAN in a supercell of 216 atoms. HSE06's and PBEsol's are those, plus the method's own difference from r²SCAN in 64 atoms. Each supercell has one k-point, away from Γ, and a cutoff of 420 eV. The host's Ge has its d shell in the PAW core.", "Its third- and fourth-order constants were fitted to the forces in small, randomly shaken supercells, in r²SCAN and in PBEsol. HSE06 has no fit of its own. It takes r²SCAN's, with the third order multiplied by 1.01, the ratio of the two methods' cubic forces in one shaken supercell.", "The conductivity is the lattice's alone, with three-phonon, four-phonon and natural isotope scattering, and is a mean over directions unless one is named. Relaxation times were summed over a mesh of 29,791 wavevectors, except in the three lowest branches, which our own script summed over 6,000 distinct ones that crowd towards Γ. There the three- and four-phonon rates are interpolated, with the three-phonon ones near Γ calculated on meshes two and four times as fine. For longer waves than were calculated, both are taken to fall as the square of the frequency. What the full solution of the Boltzmann equation adds to the relaxation times' result was taken from a mesh of 9,261 wavevectors, and the tunnelling between branches was added."], "known_error": "This method missed our pass mark against measurements at 300 K. For 11 impurities that give few free carriers, r²SCAN's added thermal resistivity is typically off by a factor of 1.6, either way, where the mark was 1.5. The worst three are off by 2.5 to 3, and the conductivity itself typically by 22%. Of 21 pairs of their samples that differ clearly, 15 are in the right order. A twelfth impurity gave no result. No interstitial is in that check. It's much worse for dopants that give free carriers. For five in Si, 3C-SiC and GaN, the measured added resistivity is typically four times r²SCAN's, and can be far more, probably because the carriers' own scattering is left out. So these values aren't those of a crystal with that many free carriers. The change in the force constants is cut off beyond the nearest atoms, in every method alike. Against r²SCAN's own forces for a frozen sound wave, on ten dopants, that put the bonds' part of the scattering off by about 10% in the middle of the acoustic band, and by a typical factor of 1.5 (2.7 at worst) at the lowest frequencies tested, either way. Against published calculations of 12 defects, r²SCAN's added resistivity is within 40% for nine. For three shallow dopants it's about two to four times smaller than theirs, which we haven't explained."}, "results": {"r²SCAN": {"mean_conductivity_at_300_K_without_free_carriers_W_per_m_K": {"pure": 57.9, "1e17 per cm³": 57.9, "1e18 per cm³": 57.7, "1e19 per cm³": 55.7, "1e20 per cm³": 44.2, "1e21 per cm³": 23.1}, "defects_per_cm3_that_lower_it_by": {"a tenth": 3e+19, "half": 5.2e+20}, "with_1e20_defects_per_cm3": {"fall_at_300_K_percent": 24, "added_thermal_resistivity_at_300_K_m_K_per_kW": 5.4, "conductivity_at_300_K_with_part_of_the_scattering_W_per_m_K": {"the change of the bonds alone, as if the guest had no mass": 50.3}, "other_conductivities_W_per_m_K": {"at 200 K": {"pure": 90.7, "with_defects": 64.5}, "at 400 K": {"pure": 42.4, "with_defects": 33.9}, "at 600 K": {"pure": 27.0, "with_defects": 23.0}, "with boundaries that limit free paths to 20 nm, at 300 K": {"pure": 8.64, "with_defects": 7.36}, "with boundaries that limit free paths to 100 nm, at 300 K": {"pure": 19.9, "with_defects": 15.1}, "with boundaries that limit free paths to 1000 nm, at 300 K": {"pure": 37.5, "with_defects": 26.9}}, "below_which_half_of_the_heat_is_carried_by_relaxation_times_at_300_K": {"frequency_THz": {"pure": 1.7}, "free_path_nm": {"pure": 270}}, "mean_scattering_rates_of_phonons_at_300_K_per_ns": {"0.5 THz": {"by_the_defects": 0.01, "by_their_bonds_alone": 0.0022, "in_the_pure_crystal": 0.72}, "1 THz": {"by_the_defects": 0.23, "by_their_bonds_alone": 0.036, "in_the_pure_crystal": 3.2}, "1.5 THz": {"by_the_defects": 2.2, "by_their_bonds_alone": 0.35, "in_the_pure_crystal": 8.7}, "2 THz": {"by_the_defects": 20, "by_their_bonds_alone": 9.2, "in_the_pure_crystal": 21}, "3 THz": {"by_the_defects": 31, "by_their_bonds_alone": 13, "in_the_pure_crystal": 58}, "4 THz": {"by_the_defects": 28, "by_their_bonds_alone": 19, "in_the_pure_crystal": 55}}}, "lowest_resonance": {"frequency_THz": 3.4}, "the_guest's_neighbours": [{"to": "4 Ge", "distance_Å": 2.52, "stretching_constant_eV_per_Å2": 2.2}, {"to": "6 Ge", "distance_Å": 2.86, "stretching_constant_eV_per_Å2": 0.8}], "principal_stiffnesses_against_moving_that_atom_alone_eV_per_Å2": {"Co": [2.9, 2.9, 2.9]}}, "HSE06": {"mean_conductivity_at_300_K_without_free_carriers_W_per_m_K": {"pure": 63.6, "1e17 per cm³": 63.6, "1e18 per cm³": 63.4, "1e19 per cm³": 61.7, "1e20 per cm³": 51.0, "1e21 per cm³": 27.2}, "defects_per_cm3_that_lower_it_by": {"a tenth": 4e+19, "half": 6.4e+20}, "with_1e20_defects_per_cm3": {"fall_at_300_K_percent": 20, "added_thermal_resistivity_at_300_K_m_K_per_kW": 3.9, "conductivity_at_300_K_with_part_of_the_scattering_W_per_m_K": {"the change of the bonds alone, as if the guest had no mass": 55.9}, "other_conductivities_W_per_m_K": {"at 200 K": {"pure": 99.6, "with_defects": 74.9}, "at 400 K": {"pure": 46.5, "with_defects": 38.9}, "at 600 K": {"pure": 29.7, "with_defects": 26.2}, "with boundaries that limit free paths to 20 nm, at 300 K": {"pure": 8.86, "with_defects": 7.81}, "with boundaries that limit free paths to 100 nm, at 300 K": {"pure": 20.7, "with_defects": 16.6}, "with boundaries that limit free paths to 1000 nm, at 300 K": {"pure": 39.8, "with_defects": 30.4}}, "below_which_half_of_the_heat_is_carried_by_relaxation_times_at_300_K": {"frequency_THz": {"pure": 1.7}, "free_path_nm": {"pure": 320}}, "mean_scattering_rates_of_phonons_at_300_K_per_ns": {"0.5 THz": {"by_the_defects": 0.0087, "by_their_bonds_alone": 0.0012, "in_the_pure_crystal": 0.64}, "1 THz": {"by_the_defects": 0.19, "by_their_bonds_alone": 0.02, "in_the_pure_crystal": 2.8}, "1.5 THz": {"by_the_defects": 1.6, "by_their_bonds_alone": 0.21, "in_the_pure_crystal": 8.0}, "2 THz": {"by_the_defects": 12, "by_their_bonds_alone": 6.3, "in_the_pure_crystal": 18}, "3 THz": {"by_the_defects": 18, "by_their_bonds_alone": 16, "in_the_pure_crystal": 58}, "4 THz": {"in_the_pure_crystal": 53}}}, "lowest_resonance": {"frequency_THz": 3.7}, "the_guest's_neighbours": [{"to": "3 Ge", "distance_Å": 2.53, "stretching_constant_eV_per_Å2": 2.3}, {"to": "1 Ge", "distance_Å": 2.54, "stretching_constant_eV_per_Å2": 2.3}, {"to": "6 Ge", "distance_Å": 2.86, "stretching_constant_eV_per_Å2": 1.0}], "principal_stiffnesses_against_moving_that_atom_alone_eV_per_Å2": {"Co": [3.4, 3.4, 3.4]}}, "PBEsol": {"mean_conductivity_at_300_K_without_free_carriers_W_per_m_K": {"pure": 48.4, "1e17 per cm³": 48.4, "1e18 per cm³": 47.9, "1e19 per cm³": 44.3, "1e20 per cm³": 32.2, "1e21 per cm³": 16.0}, "defects_per_cm3_that_lower_it_by": {"a tenth": 1.2e+19, "half": 3e+20}, "with_1e20_defects_per_cm3": {"fall_at_300_K_percent": 34, "added_thermal_resistivity_at_300_K_m_K_per_kW": 10, "conductivity_at_300_K_with_part_of_the_scattering_W_per_m_K": {"the change of the bonds alone, as if the guest had no mass": 36.9}, "other_conductivities_W_per_m_K": {"at 200 K": {"pure": 77.1, "with_defects": 46.5}, "at 400 K": {"pure": 35.0, "with_defects": 24.8}, "at 600 K": {"pure": 21.8, "with_defects": 16.8}, "with boundaries that limit free paths to 20 nm, at 300 K": {"pure": 7.3, "with_defects": 5.82}, "with boundaries that limit free paths to 100 nm, at 300 K": {"pure": 16.0, "with_defects": 10.7}, "with boundaries that limit free paths to 1000 nm, at 300 K": {"pure": 30.3, "with_defects": 18.3}}, "below_which_half_of_the_heat_is_carried_by_relaxation_times_at_300_K": {"frequency_THz": {"pure": 1.4}, "free_path_nm": {"pure": 370}}, "mean_scattering_rates_of_phonons_at_300_K_per_ns": {"0.5 THz": {"by_the_defects": 0.035, "by_their_bonds_alone": 0.023, "in_the_pure_crystal": 0.77}, "1 THz": {"by_the_defects": 0.97, "by_their_bonds_alone": 0.43, "in_the_pure_crystal": 3.5}, "1.5 THz": {"by_the_defects": 59, "by_their_bonds_alone": 7.7, "in_the_pure_crystal": 12}, "2 THz": {"by_the_defects": 62, "by_their_bonds_alone": 53, "in_the_pure_crystal": 34}, "3 THz": {"by_the_defects": 73, "by_their_bonds_alone": 42, "in_the_pure_crystal": 80}, "4 THz": {"by_the_defects": 7.4, "by_their_bonds_alone": 12, "in_the_pure_crystal": 99}}}, "lowest_resonance": {"frequency_THz": 1.6}, "the_guest's_neighbours": [{"to": "4 Ge", "distance_Å": 2.52, "stretching_constant_eV_per_Å2": 2.1}, {"to": "6 Ge", "distance_Å": 2.85, "stretching_constant_eV_per_Å2": 0.5}], "principal_stiffnesses_against_moving_that_atom_alone_eV_per_Å2": {"Co": [2.0, 2.0, 2.0]}}}, "structure": {"host": {"cell_in_Å": {"r²SCAN": {"a": 5.68}, "HSE06": {"a": 5.675}, "PBEsol": {"a": 5.701}}, "sites_in_r²SCAN": [["Ge", "8a", 0.125, 0.125, 0.125]], "origin_choice": 2, "starting_structure": "a measured one from the Crystallography Open Database"}, "the_guest's_place_in_r²SCAN_as_fractions_of_the_cell": [0.875, 0.375, 0.875], "nearby_atoms_in_r²SCAN_in_Å_from_the_guest_with_x_along_a_and_y_in_the_plane_of_a_and_b": [["Co", 0.0, 0.0, 0.0], ["Ge", 1.46, -1.46, 1.46], ["Ge", 1.46, 1.46, -1.46], ["Ge", -1.46, -1.46, -1.46], ["Ge", -1.46, 1.46, 1.46], ["Ge", 2.86, 0.0, 0.0], ["Ge", 0.0, 0.0, 2.86], ["Ge", 0.0, -2.86, 0.0], ["Ge", 0.0, 2.86, 0.0], ["Ge", 0.0, 0.0, -2.86], ["Ge", -2.86, 0.0, 0.0]]}, "notes": {"on all the methods": ["These values are for this defect alone, spread at random, with no clusters or precipitates. The higher concentrations may be far more than the crystal can dissolve.", "A charged defect comes with free carriers or with other defects that balance its charge, and their own scattering is left out, as is any heat that carriers conduct. For a shallow dopant, the free carriers can scatter more than the dopant does.", "Scattering by the defect's spin, or by its hopping between equivalent distortions, is left out.", "Spin–orbit coupling is left out.", "In r²SCAN, the added resistivity at 1e20 per cm³ changes by 1.8% without the finest mesh of wavevectors, by relaxation times.", "The pure crystal's band gap closes, or nearly so, at Γ in PBEsol. The supercells' k-points avoid Γ, and have a gap.", "The pure crystal's own force constants and scattering rates were calculated once beforehand, in 178 core-hours, which the runs below leave out.", "VASP prints its BRMIX warning once in a charged cell's first, rough run, since that starts from neutral atoms' density. That one is harmless."], "on r²SCAN": ["Left free, it lost some of the symmetry of r²SCAN's structure in the small supercell, but gained under 1 meV by that. The single k-point lacks that symmetry too and is the likely cause, so it was relaxed again with the symmetry held, and that is the structure used."], "on PBEsol": ["Its highest filled level lies only 0.33 eV below the lowest empty one of that spin. The force constants are sensitive to that gap, and phonons may also scatter by exciting the electrons, which is left out.", "Left free, it lost some of the symmetry of r²SCAN's structure in the small supercell, but gained only 1 meV by that. The single k-point lacks that symmetry too and is the likely cause, so it was relaxed again with the symmetry held, and that is the structure used."]}, "run_times": ["r²SCAN relaxation in VASP, 3 runs (65 to 217 atoms): 948 to 4,000 s each on 32 vCPUs (AMD EPYC).", "r²SCAN relaxation in VASP (65 atoms): 220 s on 16 vCPUs (AMD EPYC).", "r²SCAN force constants in VASP (65 atoms): 2,585 s on 16 vCPUs (Intel Xeon).", "the change in the force constants, and the supercell's stability, 4 runs: 1 to 3 s each on 4 vCPUs (AMD EPYC).", "r²SCAN force constants in VASP, 3 runs (217 atoms): 3,720 to 6,087 s each on 32 vCPUs (AMD EPYC, Intel Xeon).", "the T-matrix, and the Boltzmann equation in phono3py, 3 runs: 296 to 747 s each on 16 vCPUs (AMD EPYC, Intel Xeon).", "the scattering's phase shifts, for any resonances, 3 runs: 74 to 94 s each on 16 vCPUs (AMD EPYC).", "HSE06 relaxation in VASP (65 atoms): 1,034 s on 16 vCPUs (Intel Xeon).", "HSE06 single point, with the orbitals' phases, in VASP (65 atoms): 609 s on 16 vCPUs (AMD EPYC).", "HSE06 force constants in VASP, 3 runs (65 atoms): 1,965 to 3,973 s each on 16 vCPUs (AMD EPYC, Intel Xeon).", "PBEsol relaxation in VASP, 2 runs (65 atoms): 189 to 195 s each on 16 vCPUs (Intel Xeon).", "PBEsol force constants in VASP (65 atoms): 764 s on 16 vCPUs (Intel Xeon)."]}